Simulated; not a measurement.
{"formula": "Ba3Zr2O7", "space_group": "I4/mmm", "property": "phonon spectrum", "method": {"name": "harmonic phonons by finite displacements in r²SCAN", "program": "The DFT code for the forces and phonopy 4.13 for the interpolation, with our own scripts for the force constants and sums", "known_error": "In our tests of r²SCAN on insulators without moments, the highest optical frequency at Γ, without any longitudinal shift, was typically 1.3% from the measured one (91 crystals) and the entropy at 298 K 1.2% (62), with nine in ten within about 6 and 4%, but one soft polar mode was 30% too low."}, "notes": ["The force constants are from frozen waves at 10 distinct wavevectors, on a superlattice that is at least 11 Å across.", "The LO–TO splitting is from Born charges and ε∞ found by perturbation theory with r²SCAN.", "The optical frequencies at Γ are without the shift of the longitudinal modes.", "The sums over the modes are given whether or not the crystal survives to each temperature, and leave out anharmonicity and thermal expansion.", "An instability between the calculated wavevectors could be missed, as could a weak one to a uniform strain.", "The Debye temperature is that of a Debye spectrum with the same mean frequency, and can lie far from the usual one, which rests on the sound waves.", "The dispersion's lines are in the reciprocal axes of the conventional cell, and run from Γ up to the wave that doubles the primitive cell. At ζ = 0 the longitudinal modes have their shift for that direction.", "Wavevectors q are in the reciprocal axes of the conventional cell.", "The remaining notes are on the crystal's structure and ground state.", "The gap in r²SCAN is typically 20 to 30% too narrow, by our tests."], "structure": {"cell": {"a": 4.204, "c": 21.853}, "sites": [["Ba", "2a", 0, 0, 0], ["Ba", "4e", 0, 0, 0.186], ["Zr", "4e", 0, 0, 0.4027], ["O", "2b", 0, 0, 0.5], ["O", "4e", 0, 0, 0.307], ["O", "8g", 0, 0.5, 0.0962]], "relaxed_in": "r²SCAN", "starting_structure": "a calculated one from the Materials Project"}, "values": {"has_imaginary_modes": false, "highest_frequency_cm-1": 782, "optical_frequencies_at_gamma_cm-1": [67, 67, 76, 76, 106, 106, 121, 121, 129, 134, 141, 176, 176, 190, 201, 201, 211, 211, 217, 217, 233, 242, 242, 248, 285, 410, 446, 496, 496, 502, 502, 556, 660], "highest_longitudinal_frequency_at_gamma_cm-1": 678, "frequencies_at_zone_boundary_cm-1": {"q = (0, 0, 1)": [37, 37, 50, 50, 79, 81, 81, 96, 104, 104, 124, 124, 145, 147, 184, 184, 192, 192, 202, 211, 211, 216, 216, 232, 244, 244, 249, 386, 419, 496, 496, 502, 502, 553, 615, 678], "q = (1/2, 1/2, 0)": [42, 64, 76, 82, 83, 85, 87, 92, 101, 102, 112, 113, 125, 127, 175, 183, 187, 206, 254, 306, 306, 328, 329, 332, 333, 364, 364, 374, 396, 427, 455, 502, 547, 551, 772, 782], "q = (1/2, 0, 1/2)": [78, 79, 79, 80, 83, 89, 99, 100, 111, 124, 129, 142, 161, 168, 196, 196, 208, 222, 225, 231, 257, 267, 273, 278, 322, 327, 375, 382, 424, 456, 476, 480, 488, 520, 723, 740]}, "dispersion_cm-1": {"(ζ, 0, 0)": {"ζ = 0": [0, 0, 0, 67, 67, 76, 76, 106, 121, 121, 129, 134, 141, 141, 176, 183, 190, 201, 201, 211, 217, 217, 233, 241, 242, 248, 285, 381, 410, 446, 496, 496, 502, 556, 660, 660], "ζ = 1/2": [78, 78, 79, 80, 85, 89, 100, 103, 104, 124, 137, 142, 156, 168, 196, 196, 208, 221, 228, 231, 257, 265, 273, 278, 324, 325, 378, 379, 426, 453, 478, 480, 488, 520, 723, 740], "ζ = 1": [37, 37, 50, 50, 79, 81, 81, 96, 104, 104, 124, 124, 145, 147, 184, 184, 192, 192, 202, 211, 211, 216, 216, 232, 244, 244, 249, 386, 419, 496, 496, 502, 502, 553, 615, 678]}, "(ζ, ζ, 0)": {"ζ = 0": [0, 0, 0, 67, 67, 76, 76, 106, 121, 121, 129, 134, 141, 141, 176, 183, 190, 201, 201, 211, 217, 217, 233, 241, 242, 248, 285, 381, 410, 446, 496, 496, 502, 556, 660, 660], "ζ = 1/4": [67, 74, 76, 82, 85, 86, 93, 98, 120, 124, 136, 145, 148, 158, 175, 176, 197, 198, 243, 257, 257, 272, 274, 295, 298, 330, 345, 380, 411, 439, 490, 508, 524, 530, 730, 741], "ζ = 1/2": [42, 64, 76, 82, 83, 85, 87, 92, 101, 102, 112, 113, 125, 127, 175, 183, 187, 206, 254, 306, 306, 328, 329, 332, 333, 364, 364, 374, 396, 427, 455, 502, 547, 551, 772, 782]}, "(0, 0, ζ)": {"ζ = 0": [0, 0, 0, 67, 67, 76, 76, 106, 106, 121, 121, 131, 134, 168, 176, 176, 190, 201, 201, 211, 211, 217, 217, 233, 242, 242, 248, 396, 410, 496, 496, 502, 502, 556, 614, 678], "ζ = 1/2": [22, 22, 46, 60, 60, 79, 79, 105, 105, 117, 123, 123, 142, 156, 179, 179, 197, 197, 197, 211, 211, 216, 216, 232, 243, 243, 248, 390, 416, 496, 496, 502, 502, 554, 615, 678], "ζ = 1": [37, 37, 50, 50, 79, 81, 81, 96, 104, 104, 124, 124, 145, 147, 184, 184, 192, 192, 202, 211, 211, 216, 216, 232, 244, 244, 249, 386, 419, 496, 496, 502, 502, 553, 615, 678]}}, "density_of_states": {"bin_width_cm-1": 40, "percent_of_modes": [0, 10, 17, 10, 10, 8, 8, 7, 4, 5, 3, 4, 6, 3, 0, 0, 0, 1, 3, 1]}, "mean_frequency_cm-1": 264, "mean_frequency_by_element_cm-1": {"Ba": 99, "Zr": 232, "O": 344}, "debye_temperature_of_the_mean_frequency_K": 506, "widest_gap_cm-1": 58, "branch_groups": [{"branches": 34, "range_cm-1": [0, 556], "kinetic_energy_percent": {"O": 56, "Ba": 26, "Zr": 17}}, {"branches": 2, "range_cm-1": [614, 782], "kinetic_energy_percent": {"O": 97}}], "zero_point_energy_meV_per_atom": 49.1, "vibrational_free_energy_meV_per_atom": {"50 K": 49, "100 K": 46, "200 K": 31, "298 K": 8, "600 K": -104, "1000 K": -309}, "vibrational_entropy_J_per_K_mol_atoms": {"50 K": 2.6, "100 K": 8.5, "200 K": 19.0, "298 K": 26.9, "600 K": 42.8, "1000 K": 55.1}, "isochoric_heat_capacity_J_per_K_mol_atoms": {"50 K": 5.5, "100 K": 11.7, "200 K": 18.3, "298 K": 21.2, "600 K": 23.8, "1000 K": 24.5}, "isochoric_specific_heat_at_298_K_J_per_g_K": 0.36, "mean_on_site_force_constant_N_per_m": {"Ba": 97, "Zr": 345, "O": 142}, "rms_displacement_along_one_axis_at_298_K_Å": {"Ba": 0.086, "Zr": 0.058, "O": 0.105}, "rms_displacement_along_one_axis_at_0_K_Å": {"Ba": 0.037, "Zr": 0.032, "O": 0.065}, "rms_displacement_by_axis_at_298_K_Å": {"Ba": {"c": 0.076, "perpendicular to c": 0.09}, "Zr": {"c": 0.063, "perpendicular to c": 0.056}, "O": {"c": 0.1, "perpendicular to c": 0.108}}}, "ground_state": {"method": "r²SCAN", "program": "dft", "energy_above_hull_meV_per_atom": 0, "magnetic_order": "none"}, "notes_on_the_results": {"notes": ["The zone's boundary is listed only where a wave doubles the cell. The softest mode there has 58% of its kinetic energy on Ba, 28% on Zr and 14% on O, and moves the atoms mostly perpendicular to c. Ba moves furthest."]}, "run_times": {"this_property": ["r²SCAN single point, 13 runs (12 atoms, 128 k-points): 12 to 28 s each on 4 vCPUs (AMD EPYC), summing to 5.2 min.", "r²SCAN single point, 63 runs: from 10 s (24 atoms, 64 k-points) to 41 s (48 atoms, 32 k-points) on 16 vCPUs (AMD EPYC), summing to 28 min.", "r²SCAN DFPT permittivity and Born charges with their ground state (12 atoms, 64 k-points, further k-points of its own for the field's response): 14 s on 16 vCPUs (AMD EPYC).", "phonopy, phonon spectrum and thermal properties from given force constants (12 atoms): 2 s on 4 vCPUs (AMD EPYC).", "phonopy, phonon density of states from given force constants (12 atoms): 2 s on 4 vCPUs (AMD EPYC).", "phonopy, phonon dispersion from given force constants (12 atoms): 1 s on 4 vCPUs (AMD EPYC).", "Together these used 7.8 vCPU-hours."]}}